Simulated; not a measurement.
{"formula": "RuMo2Se4", "space_group": "P1", "property": "band gap", "method": {"name": "HSE06, without phonons or spin–orbit coupling, but for the values that name the coupling", "program": "dft", "known_error": "In our tests on 13 compounds of Ru, Rh or Os without moments, to which it gave under 2.3 eV, HSE06's gap was always wider than the measured one, by 0.35 eV on average."}, "notes": ["Coordinates of k are in the reciprocal axes of the conventional cell."], "caution": "The crystal's structure or ground state is in some doubt; see the notes after the results.", "values": {"band_gap_eV": 1.1, "gap_type": "indirect, but nearly direct", "valence_top_at": "Γ", "conduction_bottom_at": "zone-boundary point k = (0, 0.5, −0.5)", "least_direct_gap_eV": 1.11, "least_direct_gap_at": "Γ", "band_gap_with_spin_orbit_eV": 1.04}, "measured": ["Measured on Mo4Ru2Se8 (Chevrel phase, R-3): band gap 1.3 eV."], "structure": {"cell": {"a": 6.715, "b": 6.74, "c": 6.759, "alpha": 92.69, "beta": 92.99, "gamma": 94.24}, "sites": [["Ru", "1a", 0, 0, 0], ["Ru", "1a", 0.1327, 0.6846, 0.1714], ["Mo", "1a", 0.0915, 0.4758, 0.8183], ["Mo", "1a", 0.311, 0.8234, 0.86], ["Mo", "1a", 0.7847, 0.6461, 0.9538], ["Mo", "1a", 0.9621, 0.7852, 0.6476], ["Se", "1a", 0.1689, 0.1145, 0.6914], ["Se", "1a", 0.2805, 0.614, 0.5294], ["Se", "1a", 0.3225, 0.0128, 0.192], ["Se", "1a", 0.416, 0.505, 0.0337], ["Se", "1a", 0.6778, 0.9673, 0.7846], ["Se", "1a", 0.7574, 0.4507, 0.624], ["Se", "1a", 0.8283, 0.8508, 0.2804], ["Se", "1a", 0.9194, 0.3575, 0.1418]], "relaxed_in": "r²SCAN", "starting_structure": "a calculated one from the Alexandria database"}, "ground_state": {"method": "r²SCAN", "program": "dft", "energy_above_hull_meV_per_atom": 48, "band_gap_eV": 0.61, "magnetic_order": "none"}, "notes_on_the_results": {"notes": ["The gap with spin–orbit coupling is HSE06's, less the 0.06 eV that the coupling takes from the gap in r²SCAN on this structure.", "The remaining notes are on the crystal's structure and ground state.", "The crystal lies 48 meV per atom above another structure of this formula, one from the Materials Project in space group P-1."]}, "run_times": {"this_property": ["HSE06 single point with band energies (14 atoms, 48 k-points, bands at 7 k-points): 35 s on 16 vCPUs (AMD EPYC).", "HSE06 single point (14 atoms, 48 k-points): 35 s on 16 vCPUs (AMD EPYC).", "r²SCAN+SOC single point with band energies (14 atoms, 48 k-points, with a search for the band edges over many further k-points): 4.0 min on 16 vCPUs (Intel Xeon).", "Together these used 83 vCPU-minutes.", "Of these, the runs added for a study of the band edges with spin–orbit coupling (methods run: r²SCAN+SOC) used 65 vCPU-minutes.", "A calculation may also rest on runs that weren't added for it."]}}